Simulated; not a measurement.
{"formula": "BiTeI", "space_group": "P3m1", "property": "the optical frequencies, with the atoms that move in each", "method": {"name": "lattice dynamics at Γ, starting from the crystal as relaxed in r²SCAN", "program": "our DFT code", "run_in": "r²SCAN", "as_run": ["Our DFT code calculated the vibrations at Γ by perturbation theory in r²SCAN, for the relaxed crystal."], "in_general": "The harmonic frequencies at the zone centre of the primitive cell are calculated in the ground state's own method and magnetic order, for a metal or an insulator. They leave out the longitudinal shift, anharmonicity and the rest of the zone, so they can't show that a crystal is stable. Against 15 or more crystals' measurements, r²SCAN's and HSE06's highest frequency was typically 2 or 3% off, more if soft. Our DFT code gives the force constants, or VASP the forces on displaced atoms, from which our own scripts take them. The scripts impose the crystal's symmetry and the acoustic sum rule, and find the modes.", "caveats": ["It is sometimes given in P3, a subgroup of this structure's P3m1."]}, "notes": ["Our DFT code calculated the vibrations at Γ by perturbation theory in r²SCAN, for the relaxed crystal."], "structure": {"cell": {"a": 4.397, "c": 7.27}, "sites": [["Bi", "1a", 0, 0, 0], ["Te", "1b", "1/3", "2/3", 0.2325], ["I", "1c", "2/3", "1/3", 0.7124]], "relaxed_in": "r²SCAN", "starting_structure": "a calculated one from the Materials Project"}, "values": {"lowest_optical_vibration_at_Γ_in_cm⁻¹": 58, "highest_vibration_at_Γ_without_the_longitudinal_shift_in_cm⁻¹": 150}, "notes_on_the_results": {"notes": ["Optical vibrations at Γ in cm⁻¹, each with the element that has the largest share of its kinetic energy: 58 (×2, 65% I), 98 (70% I), 107 (×2, 72% Te), 150 (50% Te). In a polar crystal these are the transverse frequencies.", "Each element's frequency in cm⁻¹, if one of its atoms moved in every primitive cell, all in step, with the other atoms held, as a root mean square over sites and directions: Bi 78, Te 100 and I 67. The root mean square of all the frequencies at Γ, with the three acoustic ones as zero, is 83 cm⁻¹."]}, "run_times": {"this_calculation": ["Our DFT code, r²SCAN DFPT Γ-point phonons with their ground state (3 atoms, 144 k-points): 77 s on 4 vCPUs (Intel Xeon)."]}}